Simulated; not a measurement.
{"formula": "Mg5Au4Bi", "space_group": "P4/mmm", "property": "relaxed structure and formation energy", "method": {"name": "r²SCAN", "program": "dft", "known_error": "On alloys and other crystals with few anions or none in our tests, it missed measured formation enthalpies by 0.05 eV per atom and volumes by 1.5% on average. Its competing phases and elements may have used any of our builds. Put on one zero, their energies agreed within 0.13 meV per atom in nine of ten, but about one magnetic run in fifty ended in another state."}, "notes": ["A learned potential took the relaxation's first steps, and DFT finished it. No distortion of lower symmetry was looked for, except any that an order of spins or orbitals brings, so the crystal may be unstable against one.", "The values with spin–orbit coupling rest on a further run, with no atom moved. All the others leave it out.", "The hull is built from a list of measured and predicted phases of these elements, in the same method. Most of those were relaxed by a learned potential and then loosely by DFT, which in a few left the potential's cell as it was.", "In our tests the cohesive energies of 22 transition metals missed by 0.4 eV per atom on average, and a compound carries its elements' errors in proportion.", "Without spin–orbit coupling, which lowers free atoms of Tl, Pb, Bi and Po, the cohesive energy is too high.", "The states at the Fermi level are averaged over about 0.1 eV.", "A label such as Mg1 counts that element's sites, in the structure's order.", "The formation energy is relative to hcp Mg, fcc Au and rhombohedral Bi.", "Our list of phases has no other structure of this formula, so none was compared."], "values": {"formation_energy_eV_per_atom": -0.503, "energy_above_hull_meV_per_atom": 39, "cohesive_energy_eV_per_atom": 2.96, "band_gap_eV": 0.0, "states_at_fermi_level_per_eV_per_atom": 0.31, "unenhanced_sommerfeld_coefficient_mJ_per_K2_per_mol_of_atoms": 0.74, "density_g_per_cm3": 9.6, "volume_Å3_per_atom": 19.34, "magnetic_order": "none", "formation_energy_with_spin_orbit_eV_per_atom": -0.503, "band_gap_with_spin_orbit_eV": 0.0, "states_at_fermi_level_with_spin_orbit_per_eV_per_atom": 0.3, "dimensions_of_bonding": 3, "is_polar": false, "nearest_neighbours_Å": {"Mg–Au": 2.81, "Bi–Bi": 3.32}, "neighbours": {"Mg1": "8 Au at 2.84 Å and 6 Mg (2 at 3.19 and 4 at 3.32 Å)", "Mg2": "8 Au (4 at 2.84 and 4 at 2.85 Å) and 6 Mg (1 at 3.16, 1 at 3.19 and 4 at 3.32 Å)", "Mg3": "4 Au at 2.81 Å, 5 Mg (1 at 3.16 and 4 at 3.32 Å) and 4 Bi at 3.38 Å", "Au1": "8 Mg at 2.84 Å and 6 Au (1 at 3.20, 1 at 3.21 and 4 at 3.32 Å)", "Au2": "8 Mg (4 at 2.81 and 4 at 2.85 Å) and 1 Au at 3.21 Å", "Bi": "4 Bi at 3.32 Å and 8 Mg at 3.38 Å"}, "shortest_distances_of_other_pairs_Å": {"Au–Bi": 3.97}, "lowest_mixture_of_other_formulas": [{"formula": "MgAu", "space_group": "Pm-3m", "share_of_atoms": 0.8, "formation_energy_eV_per_atom": -0.61, "structure_is_from": "the Materials Project"}, {"formula": "Mg3Bi2", "space_group": "Ia-3", "share_of_atoms": 0.167, "formation_energy_eV_per_atom": -0.324, "structure_is_from": "the Materials Project"}, {"formula": "Bi", "share_of_atoms": 0.033}], "energy_above_that_mixture_meV_per_atom": 39}, "structure": {"cell": {"a": 3.32, "c": 17.554}, "sites": [["Mg", "1a", 0, 0, 0], ["Mg", "2g", 0, 0, 0.1818], ["Mg", "2g", 0, 0, 0.3618], ["Au", "2h", 0.5, 0.5, 0.0912], ["Au", "2h", 0.5, 0.5, 0.2737], ["Bi", "1d", 0.5, 0.5, 0.5]], "relaxed_in": "r²SCAN", "before_relaxation": {"source": "a calculated one from the Alexandria database", "space_group": "P4/mmm", "cell": {"a": 3.374, "c": 17.477}, "sites": [["Mg", "1a", 0, 0, 0], ["Mg", "2g", 0, 0, 0.1824], ["Mg", "2g", 0, 0, 0.3619], ["Au", "2h", 0.5, 0.5, 0.0912], ["Au", "2h", 0.5, 0.5, 0.2749], ["Bi", "1d", 0.5, 0.5, 0.5]]}}, "notes_on_the_results": {"notes": ["The relaxed crystal is itself among the listed phases, one from Alexandria.", "No lower state came from starting with parallel spins."]}, "run_times": {"relaxation_and_ground_state": ["The learned potential PET-MAD, first guess at the structure, which DFT may not use (10 atoms): 12 s on 4 vCPUs (AMD EPYC).", "r²SCAN single point, 4 runs (10 atoms): from 10 s (162 k-points, light settings) to 14 s (162 k-points, spin-polarised, light settings) on 4 vCPUs (AMD EPYC), summing to 49 s.", "r²SCAN relaxation, 2 runs (10 atoms): 12 s (484 k-points, 4 steps) and 13 s (256 k-points, 7 steps) on 16 vCPUs (AMD EPYC).", "r²SCAN single point with band energies (10 atoms, 288 k-points, bands at 141 k-points): 11 s on 16 vCPUs (AMD EPYC).", "r²SCAN single point with density of states (10 atoms, 98 k-points, 784-point k-mesh for the density of states): 17 s on 4 vCPUs (AMD EPYC).", "r²SCAN+SOC single point with density of states (10 atoms, 98 k-points, 784-point k-mesh for the density of states): 19 s on 16 vCPUs (AMD EPYC).", "Together these used 20 vCPU-minutes."]}}